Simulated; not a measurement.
{"formula": "Ca6GeO8", "space_group": "Fm-3m", "property": "relaxed structure and formation energy", "method": {"name": "r²SCAN", "program": "dft", "known_error": "On oxides and halides in our tests, it missed measured formation enthalpies by 0.07 eV per atom and volumes by 1% on average. Its competing phases and elements may have used any of our builds. Put on one zero, their energies agreed within 0.13 meV per atom in nine of ten, but about one magnetic run in fifty ended in another state."}, "notes": ["A learned potential took the relaxation's first steps, and DFT finished it. No distortion of lower symmetry was looked for, except any that an order of spins or orbitals brings, so the crystal may be unstable against one.", "The hull is built from a list of measured and predicted phases of these elements, in the same method. Most of those were relaxed by a learned potential and then loosely by DFT, which in a few left the potential's cell as it was.", "A label such as O1 counts that element's sites, in the structure's order.", "The formation energy is relative to fcc Ca, diamond Ge and O₂ molecules.", "Our list of phases has no other structure of this formula, so none was compared.", "The gap in r²SCAN is typically 20 to 30% too narrow, by our tests."], "structure": {"cell": {"a": 9.4}, "sites": [["Ca", "24d", 0, 0.25, 0.25], ["Ge", "4a", 0, 0, 0], ["O", "8c", 0.25, 0.25, 0.25], ["O", "24e", 0.2092, 0, 0]], "relaxed_in": "r²SCAN", "before_relaxation": {"source": "a calculated one from the Alexandria database", "space_group": "Fm-3m", "cell": {"a": 9.492}, "sites": [["Ca", "24d", 0, 0.25, 0.25], ["Ge", "4a", 0, 0, 0], ["O", "8c", 0.25, 0.25, 0.25], ["O", "24e", 0.2106, 0, 0]]}}, "values": {"formation_energy_eV_per_atom": -2.954, "energy_above_hull_meV_per_atom": 71, "cohesive_energy_eV_per_atom": 5.56, "band_gap_eV": 3.24, "gap_is_direct": false, "least_direct_gap_eV": 3.29, "density_g_per_cm3": 3.53, "volume_Å3_per_atom": 13.84, "magnetic_order": "none", "dimensions_of_bonding": 3, "is_polar": false, "nearest_neighbours_Å": {"Ge–O": 1.97, "Ca–O": 2.35}, "neighbours": {"Ca": "6 O (2 at 2.35 and 4 at 2.38 Å) [CaO₆ octahedron, angles 71 to 109°]", "Ge": "6 O at 1.97 Å [GeO₆ octahedron]", "O1": "6 Ca at 2.35 Å", "O2": "1 Ge at 1.97 Å and 4 Ca at 2.38 Å"}, "shortest_distances_of_other_pairs_Å": {"Ca–Ca": 3.32, "Ca–Ge": 3.32}, "lowest_mixture_of_other_formulas": [{"formula": "CaO", "space_group": "Fm-3m", "share_of_atoms": 0.533, "formation_energy_eV_per_atom": -3.219, "structure_is_from": "the Materials Project"}, {"formula": "Ca2GeO4", "space_group": "Pnma", "share_of_atoms": 0.467, "formation_energy_eV_per_atom": -2.803, "structure_is_from": "the Materials Project"}], "energy_above_that_mixture_meV_per_atom": 71}, "notes_on_the_results": {"notes": ["Through its 6 O, Ca shares edges with 8 Ca and 2 Ge, and corners with 6 Ca (Ca–O–Ca 161 to 180°). Through its 6 O, Ge shares edges with 12 Ca.", "No moments survive from a start with parallel spins.", "The band gap is indirect, from X to Γ. The least direct gap lies at Γ."]}, "run_times": {"relaxation_and_ground_state": ["The learned potential PET-MAD, first guess at the structure, which DFT may not use (15 atoms): 11 s on 4 vCPUs (Intel Xeon).", "r²SCAN single point, 2 runs (15 atoms): 5 s (6×6×6 k-mesh) and 10 s (4×4×4 k-mesh, spin-polarised) on 4 vCPUs.", "r²SCAN relaxation (15 atoms, 4×4×4 k-mesh, 4 steps): 5 s on 4 vCPUs (AMD EPYC 9R45).", "r²SCAN single point with band energies, 3 runs (15 atoms, 4×4×4 k-mesh): from 6 s (bands at 6 k-points) to 14 s (bands at 32 k-points) on 4 vCPUs (AMD EPYC), summing to 27 s.", "Together these used 3.9 vCPU-minutes."]}}